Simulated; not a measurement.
{"material": "amorphous SiO₂/largely crystalline HfO₂ with an oxide layer of Po", "family": "dipole layers between amorphous silica and largely crystalline hafnia", "design": {"dopant": "Po", "codopant": null, "share": 50}, "added_cations_1e14_per_cm2": {"Po": 7.26}, "method": "Learned potentials made this structure. NEP89 quenched the two films, and PET-MAD relaxed them, and then, with every mass set to 25 u, melted the middle of the stack at 5000 K, held it at 3200 K for 4.5 ps, cooled it to 1400 K in 9 ps and then to 100 K, and relaxed it. r²SCAN at 500 eV (PAW, Γ point, dipole correction) then relaxed it for up to 12 steps, towards 0.12 eV/Å. Atoms tagged 0 stayed where the potentials put them, and those tagged 2 moved as one body. The undoped stacks' and crystalline oxides' values were calculated beforehand in the DFT code, with the same PAW files. A threshold shift is the vacuum step of a blank, which is the same stack with a layer of HfO₂, less this stack's.", "check_against_measurements": "This method missed its check: for six elements, differences between mean shifts were 0.32 V off, where 0.25 was allowed and predicting no change gives 0.44. That supports a large change's direction, and not its size. The other quantities are unchecked. No measured shift was compared for Po.", "limits": "There is no silicon channel, gate metal or fixed charge, and the layer was put at the interface by hand. The potentials have no explicit long-range electrostatics. PET-MAD's energies favour large dipoles more than r²SCAN's do, so it probably exaggerates differences between layers. The slab's free faces can set its gap. The melt's height is fixed by an assumed volume for each oxide, which the added thickness mostly repeats.", "note": "This is one small glass. Its step scatters from glass to glass by 0.6 to 1.2 V, depending on the layer, so only the mean of many is a prediction. A state's shares are as the DFT code divides it among the atoms, and another division would give other shares.", "zero_of_the_shifts": "The blank only adds HfO₂ to HfO₂, which should shift nothing, yet its vacuum step lies 0.26 ± 0.05 V from that of the stack with no layer, for an unknown cause. So the zero of these shifts is unsure by about that much, and those from the blank were mostly more negative than the measured ones.", "threshold_shift_of_all_cells_V": {"mean": -0.785, "standard_error": 0.059, "cells": 126, "mean_from_the_stack_with_no_layer": -0.517}, "r2SCAN": {"vacuum_step_hafnia_less_silica_eV": -1.09, "slab_gap_eV": 3.041, "highest_filled_state_shares": {"Si": 0.0, "O": 0.91, "Hf": 0.05, "Po": 0.05}, "lowest_empty_state_shares": {"Si": 0.01, "O": 0.48, "Hf": 0.06, "Po": 0.45}, "threshold_shift_V": -0.418, "largest_force_left_eV_per_angstrom": 0.076, "dopants": {"Po": {"effective_coordination_number": 3.97, "oxygen_bond_angstrom": 2.097, "share_of_its_oxygens_on_Si": 0.43, "share_of_its_oxygens_on_Hf": 0.46}}, "Si_O_Si_bridges": 41, "oxygens_on_one_Si": 14, "O_O_bonds": 0}, "structure_from_the_learned_potentials": {"cell_angstrom": [10.5, 10.5, 30.0], "elements": "Si O O O O O O Si O Si O O Si O Si Si O O O O O O O Si O Si Si Si O Si O O Si O Si O O O Si Si O O O O O O Si Si O O O O O O Si Si O O O O O Si Si O O O O Si O Si O Si O Hf Hf O Hf Hf Hf O O Hf Hf O O Hf Hf O Hf O O O O O O O Hf O Hf Hf O O O Hf O O O O O O Hf O O Hf O O O Hf O O O Hf O O O Hf O Hf O O O O O O O Hf Hf O Hf Hf O O O O Po O Po O O Po O O O Po O O O O O O Po O O O O Po Po Po", "tags": "000101010101000101100110101010011100000101101001111000110010110010111110122221212221221211212122211112212211221111111222222112211121212112212111111111111111111111111111", "positions_angstrom": [[4.192, 7.309, 6.41], [10.113, 2.678, 7.086], [5.676, 0.878, 5.288], [0.536, 8.686, 17.192], [7.445, 2.252, 6.793], [7.868, 1.709, 17.535], [2.158, 2.069, 6.564], [1.648, 1.264, 17.981], [2.629, 6.923, 6.182], [8.671, 3.069, 15.097], [1.363, 6.406, 8.51], [2.323, 6.642, 10.94], [7.486, 5.762, 8.744], [6.693, 7.176, 8.631], [5.198, 10.013, 6.107], [8.329, 2.946, 10.097], [8.448, 8.192, 6.543], [7.877, 4.534, 9.818], [7.888, 7.524, 10.861], [10.499, 6.681, 6.143], [5.989, 3.708, 5.42], [3.643, 4.861, 12.326], [1.549, 8.885, 9.788], [3.377, 1.341, 7.36], [3.195, 10.096, 11.449], [1.363, 6.176, 6.883], [9.944, 4.07, 12.311], [5.959, 2.256, 6.17], [4.261, 7.352, 12.663], [1.162, 3.162, 7.246], [6.44, 9.789, 7.128], [9.208, 5.501, 12.172], [1.292, 7.283, 9.882], [9.695, 3.15, 10.98], [8.837, 1.728, 7.39], [5.156, 6.067, 6.05], [8.263, 9.516, 8.946], [6.666, 4.734, 7.79], [5.213, 7.354, 9.248], [9.222, 7.028, 11.664], [4.788, 8.552, 5.504], [2.795, 2.802, 11.032], [4.764, 6.206, 10.269], [4.737, 2.256, 7.27], [7.17, 2.39, 11.106], [1.644, 3.34, 8.802], [6.424, 5.077, 6.196], [0.017, 8.953, 13.577], [1.024, 8.07, 14.496], [3.0, 2.757, 13.714], [9.176, 3.369, 13.551], [8.926, 6.031, 8.061], [8.643, 1.626, 8.998], [3.774, 10.405, 6.776], [2.579, 3.623, 12.406], [7.334, 8.967, 10.24], [4.245, 7.67, 8.007], [7.83, 5.786, 5.695], [5.684, 8.738, 10.052], [1.404, 4.589, 6.559], [9.389, 7.932, 12.99], [1.643, 9.996, 11.007], [8.938, 6.659, 6.55], [8.978, 0.225, 6.778], [7.273, 2.253, 14.819], [2.813, 1.052, 8.857], [10.342, 7.118, 10.528], [2.015, 2.076, 9.834], [8.348, 4.36, 16.005], [3.75, 6.293, 11.585], [7.414, 10.007, 11.457], [8.029, 9.513, 7.336], [4.663, 1.524, 16.043], [9.515, 1.5, 24.286], [4.267, 9.333, 23.184], [0.768, 7.894, 24.709], [6.016, 1.498, 24.286], [0.533, 8.245, 19.214], [9.515, 6.749, 24.284], [4.291, 9.67, 20.995], [2.517, 8.217, 22.892], [7.764, 9.336, 23.188], [2.516, 6.746, 24.282], [9.813, 10.121, 14.451], [0.762, 5.454, 24.651], [0.766, 4.083, 23.183], [9.561, 5.602, 20.561], [7.761, 5.456, 24.658], [2.434, 0.635, 20.736], [0.827, 1.711, 20.889], [7.767, 2.648, 24.712], [0.062, 1.303, 18.478], [6.016, 2.969, 22.896], [7.866, 1.62, 20.385], [7.767, 7.897, 24.712], [4.265, 7.894, 24.71], [7.764, 4.086, 23.186], [4.285, 4.306, 21.07], [7.734, 8.342, 19.458], [6.011, 0.574, 20.632], [7.611, 9.627, 21.102], [2.516, 2.966, 22.891], [4.264, 2.645, 24.71], [4.399, 8.349, 19.418], [7.761, 0.207, 24.66], [9.504, 0.247, 22.701], [5.566, 1.134, 13.114], [2.524, 7.768, 19.309], [0.768, 2.645, 24.71], [2.511, 0.242, 22.7], [2.362, 5.922, 20.562], [7.545, 8.572, 17.25], [0.944, 6.015, 18.3], [4.198, 3.27, 19.321], [0.815, 9.634, 20.949], [7.739, 6.833, 20.89], [6.0, 4.318, 19.038], [0.766, 9.333, 23.184], [9.514, 8.221, 22.896], [6.011, 0.246, 22.7], [0.762, 0.204, 24.653], [4.266, 4.084, 23.183], [2.512, 5.492, 22.699], [4.167, 1.727, 20.708], [3.981, 4.125, 16.162], [6.016, 6.746, 24.285], [6.01, 5.495, 22.698], [6.017, 5.732, 20.596], [9.835, 2.127, 15.678], [0.709, 4.593, 16.149], [4.266, 0.203, 24.656], [9.392, 9.601, 19.207], [6.017, 8.219, 22.897], [4.295, 6.864, 20.856], [9.503, 5.496, 22.699], [7.63, 3.141, 19.06], [9.729, 0.586, 20.543], [9.515, 2.97, 22.896], [2.516, 1.497, 24.283], [2.445, 5.096, 17.004], [4.265, 5.452, 24.655], [9.137, 4.465, 18.701], [7.802, 4.262, 20.963], [0.607, 6.98, 20.858], [6.188, 0.555, 17.108], [9.304, 7.082, 19.015], [9.749, 5.676, 17.043], [1.044, 4.149, 12.523], [1.046, 0.956, 10.527], [4.83, 2.998, 14.675], [3.284, 9.707, 14.25], [1.404, 0.727, 16.441], [6.022, 7.149, 19.036], [6.035, 7.686, 16.23], [2.42, 0.053, 18.8], [6.089, 9.806, 19.099], [5.676, 1.822, 18.752], [2.514, 2.599, 18.27], [6.073, 9.089, 14.847], [0.793, 4.512, 21.032], [7.534, 1.165, 12.725], [3.242, 5.044, 18.889], [0.708, 9.551, 12.244], [4.595, 8.717, 17.289], [2.942, 6.776, 16.129], [9.83, 0.271, 16.519], [2.336, 8.733, 15.951], [4.609, 9.447, 12.834]]}, "structure_after_r2SCAN": {"cell_angstrom": [10.5, 10.5, 30.0], "elements": "Si O O O O O O Si O Si O O Si O Si Si O O O O O O O Si O Si Si Si O Si O O Si O Si O O O Si Si O O O O O O Si Si O O O O O O Si Si O O O O O Si Si O O O O Si O Si O Si O Hf Hf O Hf Hf Hf O O Hf Hf O O Hf Hf O Hf O O O O O O O Hf O Hf Hf O O O Hf O O O O O O Hf O O Hf O O O Hf O O O Hf O O O Hf O Hf O O O O O O O Hf Hf O Hf Hf O O O O Po O Po O O Po O O O Po O O O O O O Po O O O O Po Po Po", "tags": "000101010101000101100110101010011100000101101001111000110010110010111110122221212221221211212122211112212211221111111222222112211121212112212111111111111111111111111111", "positions_angstrom": [[4.192, 7.309, 6.41], [10.113, 2.678, 7.086], [5.676, 0.878, 5.288], [0.642, 8.934, 16.883], [7.445, 2.252, 6.793], [8.212, 1.834, 17.408], [2.158, 2.069, 6.564], [1.97, 1.401, 17.578], [2.629, 6.923, 6.182], [8.734, 3.071, 15.03], [1.363, 6.406, 8.51], [2.37, 6.862, 10.904], [7.486, 5.762, 8.744], [6.693, 7.176, 8.631], [5.198, 10.013, 6.107], [8.336, 2.955, 10.067], [8.448, 8.192, 6.543], [7.849, 4.538, 9.821], [7.898, 7.506, 10.839], [10.499, 6.681, 6.143], [5.989, 3.708, 5.42], [3.527, 4.945, 12.294], [1.348, 8.917, 9.627], [3.377, 1.341, 7.36], [3.092, 10.058, 11.246], [1.363, 6.176, 6.883], [9.875, 4.061, 12.268], [5.959, 2.256, 6.17], [4.334, 7.423, 12.623], [1.162, 3.162, 7.246], [6.44, 9.789, 7.128], [9.124, 5.488, 12.218], [1.248, 7.314, 9.845], [9.727, 3.203, 10.892], [8.837, 1.728, 7.39], [5.156, 6.067, 6.05], [8.263, 9.516, 8.946], [6.666, 4.734, 7.79], [5.213, 7.354, 9.248], [9.21, 7.0, 11.669], [4.788, 8.552, 5.504], [2.73, 2.798, 11.062], [4.763, 6.207, 10.267], [4.737, 2.256, 7.27], [7.23, 2.374, 11.107], [1.644, 3.34, 8.802], [6.424, 5.077, 6.196], [0.003, 9.017, 13.453], [1.124, 8.202, 14.29], [2.975, 2.855, 13.72], [9.009, 3.272, 13.397], [8.926, 6.031, 8.061], [8.643, 1.626, 8.998], [3.774, 10.405, 6.776], [2.502, 3.678, 12.398], [7.35, 8.946, 10.222], [4.245, 7.67, 8.007], [7.83, 5.786, 5.695], [5.69, 8.737, 10.05], [1.404, 4.589, 6.559], [9.388, 7.919, 12.977], [1.533, 10.015, 10.842], [8.938, 6.659, 6.55], [8.978, 0.225, 6.778], [7.367, 2.116, 14.92], [2.813, 1.052, 8.857], [10.357, 6.994, 10.559], [1.999, 2.087, 9.817], [8.393, 4.426, 15.823], [3.744, 6.378, 11.57], [7.436, 9.992, 11.431], [8.029, 9.513, 7.336], [4.719, 1.629, 15.862], [9.685, 1.757, 23.903], [4.437, 9.59, 22.802], [0.938, 8.151, 24.326], [6.186, 1.755, 23.903], [0.663, 8.489, 18.875], [9.685, 7.006, 23.902], [4.451, 9.953, 20.63], [2.687, 8.474, 22.509], [7.935, 9.593, 22.805], [2.687, 7.003, 23.899], [9.798, 10.195, 14.294], [0.933, 5.711, 24.268], [0.936, 4.34, 22.8], [9.725, 5.853, 20.198], [7.931, 5.713, 24.275], [2.632, 0.931, 20.369], [1.013, 1.987, 20.581], [7.937, 2.905, 24.329], [0.412, 1.408, 18.172], [6.186, 3.226, 22.514], [8.05, 1.894, 20.107], [7.937, 8.155, 24.33], [4.436, 8.152, 24.328], [7.935, 4.343, 22.803], [4.459, 4.596, 20.672], [7.871, 8.599, 19.088], [6.202, 0.854, 20.27], [7.732, 9.867, 20.717], [2.686, 3.223, 22.508], [4.434, 2.902, 24.328], [4.504, 8.666, 19.034], [7.931, 0.464, 24.278], [9.674, 0.504, 22.318], [5.594, 1.206, 12.968], [2.659, 8.0, 18.892], [0.939, 2.902, 24.327], [2.682, 0.499, 22.317], [2.535, 6.177, 20.205], [7.698, 8.848, 16.854], [1.071, 6.283, 17.866], [4.402, 3.558, 18.91], [1.004, 9.912, 20.539], [7.886, 7.098, 20.513], [6.192, 4.639, 18.666], [0.937, 9.59, 22.801], [9.685, 8.478, 22.514], [6.181, 0.503, 22.318], [0.933, 0.461, 24.27], [4.436, 4.341, 22.801], [2.683, 5.749, 22.316], [4.36, 2.015, 20.294], [4.227, 4.32, 15.985], [6.186, 7.003, 23.902], [6.18, 5.752, 22.316], [6.151, 6.032, 20.223], [10.044, 2.278, 15.484], [0.826, 4.798, 15.766], [4.437, 0.46, 24.273], [9.526, 9.864, 18.853], [6.187, 8.476, 22.514], [4.435, 7.168, 20.474], [9.674, 5.753, 22.317], [7.808, 3.408, 18.754], [9.934, 0.865, 20.189], [9.686, 3.228, 22.514], [2.686, 1.754, 23.9], [2.564, 5.298, 16.643], [4.436, 5.71, 24.272], [9.37, 4.673, 18.373], [7.979, 4.524, 20.591], [0.764, 7.23, 20.485], [6.483, 0.851, 16.767], [9.437, 7.318, 18.63], [9.886, 5.852, 16.704], [0.963, 4.164, 12.555], [0.955, 0.996, 10.416], [4.843, 3.078, 14.514], [3.359, 9.883, 14.03], [1.643, 0.821, 16.081], [6.144, 7.453, 18.661], [6.173, 7.932, 15.903], [2.79, 0.248, 18.436], [6.227, 10.12, 18.698], [5.946, 2.169, 18.369], [2.742, 2.79, 17.871], [6.204, 9.223, 14.418], [0.962, 4.775, 20.638], [7.556, 1.114, 12.671], [3.343, 5.279, 18.524], [0.587, 9.587, 12.064], [4.733, 8.961, 16.887], [3.153, 6.93, 15.762], [10.04, 0.419, 16.354], [2.484, 8.883, 15.68], [4.612, 9.545, 12.574]]}, "run_times": ["melt and quench of 2 cells with the learned potential PET-MAD, 64 runs (168 atoms): 2,073 to 5,626 s each on 4 vCPUs (AMD EPYC, Intel Xeon).", "r²SCAN relaxation, 128 runs (168 atoms): 518 to 2,267 s each on 16 vCPUs (AMD EPYC, Intel Xeon).", "HSE06 single point, 4 runs (168 atoms): 678 to 897 s each on 16 vCPUs (AMD EPYC)."]}